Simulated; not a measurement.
{"formula": "Y2Ni3AuGa4", "space_group": "P-4m2", "property": "Bader charges", "method": {"name": "r²SCAN, with Bader's analysis of the density", "program": "our DFT code", "known_error": "In our tests on over 100 crystals, our DFT code's and VASP's mean charges of an element differed by 0.01 e in the median, and by about 0.3 e at most, in perchlorates, where our DFT code's match a calculation with all the electrons."}, "notes": ["Sites are numbered by element in the order of the structure's list, and are given only where an element's atoms differ by 0.05 e or more.", "A Bader charge is not an oxidation state: in a salt it's usually smaller, and in an alloy it also counts how the atoms share the space.", "Our own script averages the atoms' charges, and gives any maximum of the density on a bond between two like atoms of a non-metal or metalloid to those atoms.", "Electrons between the atoms, as in an electride, count as an atom's unless the density has a maximum there.", "The values leave out spin–orbit coupling."], "caution": "The crystal's structure or ground state is in some doubt; see the notes after the results.", "structure": {"cell": {"a": 4.05, "c": 10.229}, "sites": [["Y", "2g", 0, 0.5, 0.2637], ["Ni", "1a", 0, 0, 0], ["Ni", "2g", 0, 0.5, 0.6271], ["Au", "1b", 0.5, 0.5, 0], ["Ga", "1c", 0.5, 0.5, 0.5], ["Ga", "1d", 0, 0, 0.5], ["Ga", "2g", 0, 0.5, 0.8531]], "relaxed_in": "r²SCAN", "starting_structure": "a calculated one from the Alexandria database"}, "values": {"mean_charges_e": {"Y": 1.75, "Ni": -0.68, "Au": -1.09, "Ga": -0.09}, "charges_of_unlike_sites_e": {"Ni1": -0.24, "Ni2": -0.9, "Ga1": -0.12, "Ga2": -0.12, "Ga3": -0.07}, "mean_basin_volumes_Å3": {"Y": 15.5, "Ni": 16.2, "Au": 23.3, "Ga": 16.2}}, "ground_state": {"method": "r²SCAN", "program": "our DFT code", "energy_above_hull_meV_per_atom": 55, "magnetic_order": "ferromagnetic", "kind_of_order_is_decided_in_this_method": false}, "notes_on_the_results": {"notes": ["The remaining notes are on the crystal's structure and ground state.", "The magnetic order is undecided, since the lowest states are too close to rank with confidence. DFT often gives a metal weak moments that the real one lacks, so this one's may not be real."]}, "run_times": {"this_property": ["Our DFT code, r²SCAN single point with Bader charges (10 atoms, 576 k-points, spin-polarised): 61 s on 16 vCPUs (AMD EPYC)."]}}